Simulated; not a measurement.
{"formula": "Sr2MnReO6", "space_group": "P2_1/c", "property": "a calculation that gave no result", "of": {"calculation": "a sum over the Fermi surface"}, "method": {"name": "a sum over the Fermi surface, for the crystal as relaxed in r²SCAN+U (U = 1.7 eV on Mn)", "program": "dft"}, "notes": ["The remaining notes are on the crystal's structure and ground state.", "The magnetic orders were compared without spin–orbit coupling, which is strong on Re, and can change which is lowest.", "r²SCAN+U can choose the wrong magnetic order, or give one to a crystal that really has none."], "caution": "The crystal's structure or ground state is in some doubt; see the notes after the results.", "structure": {"cell": {"a": 5.651, "b": 5.638, "c": 9.839, "beta": 125.31}, "sites": [["Sr", "4e", 0.2513, 0.027, 0.748], ["Mn", "2a", 0, 0, 0], ["Re", "2d", 0.5, 0, 0.5], ["O", "4e", 0.205, 0.0076, 0.2622], ["O", "4e", 0.2589, 0.705, 0.0301], ["O", "4e", 0.332, 0.2334, 0.0292]], "relaxed_in": "r²SCAN+U (U = 1.7 eV on Mn)", "starting_structure": "a calculated one from the Open Quantum Materials Database"}, "ground_state": {"method": "r²SCAN+U", "program": "dft", "energy_above_hull_meV_per_atom": 0, "magnetic_order": "ferrimagnetic"}, "notes_on_the_results": {"notes": ["The sums over the Fermi surface didn't settle. Its pockets are too small for the densest k-meshes that were used.", "The remaining notes are on the crystal's structure and ground state.", "The crystal comes out as a metal with its U, which suits insulators: a U favours moments, and an order of charges or orbitals that would open a gap can be missed."]}, "run_times": {"this_calculation": ["r²SCAN+U single point with band energies, 38 runs (20 atoms, 384 k-points, spin-polarised): from 48 s (bands at 84 k-points) to 2.2 min (bands at 545 k-points) on 16 vCPUs (AMD EPYC), summing to 55 min.", "BoltzTraP2, band interpolation and Boltzmann transport, 4 runs (20 atoms, 6 bands): from 4 s (84 irreducible k-points) to 19 s (1,650 irreducible k-points) on 4 vCPUs (Intel Xeon), summing to 33 s.", "BoltzTraP2, band interpolation and Boltzmann transport, 2 runs (20 atoms, 6 bands): 42 s (4,428 irreducible k-points) and 8.2 min (12,540 irreducible k-points) on 32 vCPUs.", "Together these used 20 vCPU-hours."]}}